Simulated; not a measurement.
{"film": "amorphous In–Ga–Zn oxide (In:Ga:Zn = 1:4:1)", "defect": "one added H", "method": "Plane-wave PAW DFT in VASP 6.6.1, with the potentials In_d, Ga_d_GW, Zn, O and H, at 450 eV, in a periodic amorphous cell of about 72 metal atoms, made self-consistent at the one k-point (¼, ¼, ¼). Each run begins with a rough one in PBEsol, which in a charged cell gives a BRMIX warning, as it starts from neutral atoms. Every run is a single point at a structure that r²SCAN relaxed in our DFT code, in a cell that a learned potential had quenched. A defect's structure is a minimum from a search about one site. It needn't be the lowest there, nor its charge the stable one. The cell has one defect for about 100 O, and a uniform background cancels any charge. Its O are matched to the perfect film's by the least movement, which also names any vacant site, and a distance from the defect is from the nearest of that site and its H. r²SCAN and LAK are meta-GGAs, and HSE06 is a screened hybrid. A quadrupole coupling, as NMR sees it, is C_Q = eQV_zz/h, where V_zz is the largest principal value in size of the electric field gradient at the nucleus, with the atoms at rest and no spin. η is that tensor's asymmetry, from 0 to 1, and near 1 the sign of C_Q means little. Q is 2.85783 for ²H, −25.58 for ¹⁷O, 772 for ¹¹⁵In, 107 for ⁷¹Ga and 122 for ⁶⁷Zn, in mb (Pyykkö, Mol. Phys. 116, 1328, 2018), the last good to 8%. The cores are frozen, so their polarisation is left out. The atoms described are any H, any hydroxyl's O, the nearest metal to any H on metal and, where electrons are trapped, the nearby metal or pair of metals whose spheres gain most s electrons in r²SCAN. Beside an H, those must also match the metals that hold the electrons in our DFT code. If that leaves no O or no metal, the most changed one is added, which is that within 4 Å whose 1s level the defect moves most, up or down. In, Ga and Zn count as bonded to O within 2.65, 2.35 and 2.5 Å, and to H within 2.45, 2.2 and 2.25, and H to O within 1.3.", "film's_making": "The film is modelled by 8 cubic, periodic and stoichiometric cells of 174 atoms, with no surface and no hydrogen of their own. A learned potential cooled each from a melt, at 10 K/ps from 1,900 to 700 K, at no pressure. r²SCAN relaxed the cells to zero pressure, though a cube keeps a shear stress of about 1 GPa, and aged them: it put a vacancy (neutral, and +2) or a proton at each O, or a hydride beside each metal atom, relaxed, undid that and relaxed again, and kept any form that was over 0.04 eV lower with no O–O or metal–metal bond. A wider search can still find lower ones. A sputtered or ALD film isn't made so, and its structure may differ.", "known_errors": "Against PySCF's r²SCAN with all electrons in 11 small molecules, the gradients at In, Ga and Zn were on average 10 to 12% too small with the usual potentials, and 2 to 4% with semicore ones, which free the next s and p shells. With either they were about 4% too small at O, and 3% too large at H. In four cells of amorphous InGaZnO₄, semicore potentials raised In's by 10%, Ga's by 9% and Zn's by 4%. No value here is corrected for that. In five defects' cells with the usual potentials, a cutoff of 600 eV or four k-points moved an element's in r²SCAN by under 1% on average. No larger cell was tried, and no second code has repeated a film.", "lab_check": "Against seven measured couplings of Zn, Ga and O in crystalline oxides and hydroxides, r²SCAN's median miss was 20%, which misses our bar of 15%, LAK's 20% and HSE06's 18%. r²SCAN's were 20 to 26% too small at three Ga, 43% at the one Zn, and up to 17% too large at three O. With semicore potentials, which we tried afterwards, its median miss was 18%. We found none at In or H, or in a film.", "series": "Quadrupole couplings: added H atoms in amorphous In–Ga–Zn oxide (In:Ga:Zn = 1:4:1)", "cell": {"name": "cell 6, site 136", "atoms_with_no_defect": "In12 Ga48 Zn12 O102", "side_Å": 13.08, "film's_density_g/cm³": 5.53}, "charge": "+1", "hydrogen_is": "a hydroxyl", "atoms_within_4_Å_of_the_defect_or_described_below,_by_their_numbers_in_this_cell,_xyz_in_Å": "H 174: 0.00 0.00 0.00; O 94: -0.86 0.15 0.44; O 86: 2.18 0.24 -0.56; Ga 32: -2.11 -1.00 -0.48; Ga 57: 2.20 -1.19 0.59; O 85: 0.80 -2.37 0.60; In 10: -0.80 2.32 0.82; O 137: -1.74 -0.32 -2.17; O 136: 1.69 -0.42 2.20; Zn 71: 0.12 -1.58 2.35; O 161: -0.48 2.70 -1.24; In 0: -0.89 1.40 -2.85; O 74: -1.77 -2.04 2.22; O 95: 1.15 0.20 -3.30; Ga 23: 2.69 -0.19 -2.33; O 130: -0.47 2.03 2.97; O 117: -2.21 -2.69 -1.21; O 114: -3.72 -0.20 0.07; Zn 66: 3.27 1.86 -0.54; O 109: 0.89 3.45 1.34", "about_this_form": ["The film doesn't go back once this defect is undone, so its changes include a lasting rearrangement."], "nuclei": [{"nucleus": "²H of atom 174", "is": "a hydroxyl's H", "neighbours_(and_how_many_O_each_metal_has)": "nearest O at 0.974 and 2.26 Å; its O has Ga at 1.93 Å (4 O), In at 2.21 Å (5 O)", "C_Q_MHz": {"r²SCAN": 0.273, "LAK": 0.273, "HSE06": 0.274}, "η": {"r²SCAN": 0.07, "LAK": 0.07, "HSE06": 0.07}}, {"nucleus": "¹⁷O of atom 94", "is": "a hydroxyl's O", "neighbours_(and_how_many_O_each_metal_has)": "Ga at 1.93 Å (4 O), In at 2.21 Å (5 O); H at 0.974 Å", "from_the_defect_Å": 0.97, "in_the_perfect_film": "Ga at 1.84 Å (4 O), Zn at 2.03 Å (4 O), In at 2.07 Å (5 O)", "moved_from_there_Å": 0.38, "in_the_perfect_film_in_r²SCAN": {"C_Q_MHz": 5.65, "η": 0.94}, "C_Q_MHz": {"r²SCAN": 7.4, "LAK": 7.33, "HSE06": 7.5}, "η": {"r²SCAN": 0.63, "LAK": 0.71, "HSE06": 0.6}}, {"nucleus": "⁷¹Ga of atom 32", "is": "the most changed metal within 4 Å", "neighbours": "O at 1.85, 1.86, 1.89 and 1.93 Å; nearest metal Ga at 2.87 Å", "from_the_defect_Å": 2.38, "in_the_perfect_film": "O at 1.84, 1.87, 1.87 and 1.90 Å; nearest metal Ga at 2.86 Å", "moved_from_there_Å": 0.13, "in_the_perfect_film_in_r²SCAN": {"C_Q_MHz": -18.9, "η": 0.27}, "C_Q_MHz": {"r²SCAN": 17.7, "LAK": 17.8, "HSE06": 18.4}, "η": {"r²SCAN": 0.86, "LAK": 0.86, "HSE06": 0.9}}], "other_atoms_within_4_Å": {"columns": "the atom (and its neighbours), its distance from the defect in Å, C_Q in MHz in the perfect film in r²SCAN, the same here in r²SCAN, LAK and HSE06, and η here in r²SCAN", "rows": ["O 86 (Ga2Zn) 2.26 4.87 3.67 3.38 3.83 0.72", "Ga 57 (4 O) 2.57 -16.7 -12.9 -13.1 -13.5 0.76", "O 85 (InGaZn) 2.57 -4.36 -4.30 -4.07 -4.43 0.68", "In 10 (5 O) 2.59 179 244 242 257 0.24", "O 137 (InGa2) 2.80 6.26 6.06 5.64 6.27 0.48", "O 136 (InGaZn) 2.81 4.63 4.53 4.21 4.69 0.25", "Zn 71 (5 O, was 4 O) 2.83 -18.5 -24.8 -25.1 -25.7 0.55", "O 161 (In2Ga) 3.01 5.88 5.95 5.44 6.24 0.12", "In 0 (5 O, was 4 O) 3.30 -177 -235 -233 -247 0.14", "O 74 (Ga2Zn) 3.50 5.51 3.03 2.81 3.22 0.62", "O 95 (InGa2, was Ga3) 3.50 4.03 5.46 5.12 5.65 0.30", "Ga 23 (4 O) 3.56 -14.9 14.6 14.7 15.2 0.39", "O 130 (InGa2) 3.62 5.23 5.26 4.82 5.52 0.34", "O 117 (Ga3) 3.69 6.40 6.19 5.81 6.39 0.92", "O 114 (InGa2) 3.73 5.55 5.83 5.34 6.13 0.30", "Zn 66 (4 O) 3.80 -21.9 -20.5 -20.6 -21.4 0.66", "O 109 (InGa2) 3.80 4.93 4.87 4.42 5.16 0.22"]}, "run_times": ["r²SCAN ground state, with core levels and field gradients, in VASP, 2 runs (174 to 175 atoms): 579 to 980 s each on 16 vCPUs (AMD EPYC, Intel Xeon).", "LAK ground state, with core levels and field gradients, in VASP (175 atoms): 961 s on 16 vCPUs (AMD EPYC).", "HSE06 ground state, with core levels and field gradients, in VASP (175 atoms): 3,376 s on 16 vCPUs (AMD EPYC)."]}